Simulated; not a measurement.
{"formula": "V0.25In1.75O3", "space_group": "R-3c", "property": "random alloy", "of": {"alloy": "(V1-xInx)2O3", "x": 0.875}, "method": {"name": "r²SCAN+U (U = 1 eV on V) on a special quasirandom cell of 60 atoms, at 0 K and without the entropy of mixing; the gap is HSE06's without spin–orbit coupling, from that cell's highest filled level to its lowest empty one", "program": "The DFT code, and icet 4.0 for the arrangement", "known_error": "In our tests on seven magnetic oxides of Ti or V, HSE06's gap was 0.9 to 2.2 eV wider than the measured one."}, "notes": ["The gap is that of one small arrangement, whose outermost levels may lie on a few atoms, so it can differ in a larger cell.", "HSE06 can hold up the moments of an open d shell, and open a false gap in a compound that is really a metal, or make a real gap far too wide.", "r²SCAN+U can choose the wrong magnetic order for an end member, or give one to a crystal that really has none.", "The cell holds only 3 V atoms, so it is a rough stand-in for a random alloy.", "The distances are means over each shared site's 6 nearest atoms.", "The formation energy is relative to tetragonal In, V's fitted energy and O₂'s fitted energy.", "Our list of phases has no other structure of this formula, so none was compared."], "structure": {"cell": {"a": 5.458, "c": 14.442}, "sites": [[{"V": 0.125, "In": 0.875}, "12c", 0, 0, 0.1431], ["O", "18e", 0.2972, 0, 0.25]], "relaxed_in": "r²SCAN+U", "starting_structure": "one between the relaxed V2O3 and In2O3, both begun in the structure of V2O3, which is a measured one from the Crystallography Open Database"}, "values": {"band_gap_eV": 1.51, "mixing_energy_meV_per_atom": 18.5, "interaction_parameter_eV_per_shared_site": 0.423, "formation_energy_eV_per_atom": -1.975, "net_spin_moment_μB_per_atom": null, "mean_sizes_of_spin_moments_in_atomic_spheres_μB": {"V": 1.54}, "density_g_per_cm3": 7.0, "volume_Å3_per_atom": 12.42, "volume_above_vegards_law_percent": 0.1, "mean_nearest_neighbour_distances_Å": {"V–O": 2.07, "In–O": 2.19}}, "ground_state": {"method": "r²SCAN+U", "program": "dft", "energy_above_hull_meV_per_atom": 37}, "notes_on_the_results": {"notes": ["Among measured and predicted phases the hull is of In2O3 (Ia-3) and V2O3 (C2/c), and lies 18 meV per atom below the end members in this structure, from which the mixing energy is taken.", "The cell's spins were started in the antiferromagnetic order that was found for V2O3, with its ions' orbitals filled as in the end members. No other start was tried, so a lower state may exist, and a real alloy's spins may be disordered. The mixing energy is taken from each end member's own lowest state, which for In2O3 has no moments.", "The cell's net moment of 0.03 μB per atom doesn't count as a value, since it depends on how this one arrangement shares the atoms between the two directions of spin.", "The structure is the supercell's average, in V2O3's symmetry, and the atoms lie up to 0.18 Å from its sites. A learned potential took the relaxation's first steps, and DFT finished it."]}, "run_times": {"this_property": ["r²SCAN+U single point, 13 runs: from 5 s (10 atoms, 320 k-points, light settings) to 16 s (10 atoms, 108 k-points, spin-polarised) on 4 vCPUs, summing to 2.4 min.", "r²SCAN+U single point, 13 runs (spin-polarised): from 6 s (20 atoms, 200 k-points, light settings) to 5.2 min (60 atoms, 60 k-points) on 16 vCPUs, summing to 7.6 min.", "r²SCAN+U search for the lowest filling of the orbitals, 3 runs (spin-polarised, light settings): from 11 s (20 atoms, 18 k-points) to 63 s (10 atoms, 3×3×3 k-mesh) on 4 vCPUs, summing to 97 s.", "r²SCAN+U relaxation (10 atoms, 432 k-points, spin-polarised, 5 steps): 16 s on 4 vCPUs (Intel Xeon 6975P-C).", "r²SCAN+U relaxation, 5 runs (spin-polarised): from 18 s (20 atoms, 90 k-points, 10 steps) to 9.7 min (60 atoms, 36 k-points, 7 steps) on 16 vCPUs (AMD EPYC), summing to 11 min.", "r²SCAN+U single point with band energies, 7 runs (spin-polarised): from 7 s (20 atoms, 200 k-points, bands at 8 k-points) to 9.3 min (60 atoms, 60 k-points, bands at 112 k-points) on 16 vCPUs (AMD EPYC), summing to 18 min.", "The learned potential PET-MAD, first guess at the structure, which DFT may not use (20 atoms): 13 s on 4 vCPUs (AMD EPYC).", "r²SCAN single point, 3 runs: from 12 s (10 atoms, 300 k-points) to 22 s (20 atoms, 60 k-points, spin-polarised) on 4 vCPUs (AMD EPYC), summing to 54 s.", "r²SCAN single point (20 atoms, 150 k-points): 9 s on 16 vCPUs (AMD EPYC).", "r²SCAN relaxation (20 atoms, 36 k-points, 4 steps): 8 s on 16 vCPUs (AMD EPYC).", "r²SCAN relaxation, 2 runs (20 atoms): 10 s (24 k-points, 2 steps) and 20 s (36 k-points, 7 steps) on 4 vCPUs (AMD EPYC).", "r²SCAN single point with band energies (10 atoms, 300 k-points, bands at 136 k-points): 9 s on 16 vCPUs (AMD EPYC).", "r²SCAN single point with band energies (10 atoms, 300 k-points, bands at 34 k-points): 15 s on 4 vCPUs (AMD EPYC).", "The learned potential PET-OMat, relaxations of the shaken end members, with the choice of their supercell (60 atoms): 27 s on 4 vCPUs (Intel Xeon).", "icet and the learned potential PET-OMat, search for a special quasirandom structure, and its relaxation to start DFT from (60 atoms): 36 s on 4 vCPUs (Intel Xeon).", "r²SCAN+U relaxation, unconverged (60 atoms, 36 k-points, spin-polarised, 6 steps): 9.6 min on 16 vCPUs (AMD EPYC).", "HSE06 single point with band energies (60 atoms, 8 k-points, bands at 2 k-points, spin-polarised): 4.9 min on 32 vCPUs (AMD EPYC).", "Together these used 16 vCPU-hours.", "Its runs, timed or not, include those on its pure end members."]}}